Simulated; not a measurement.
{"formula": "Ca2IrAl", "space_group": "R3m", "property": "orbital make-up of the electronic states", "method": {"name": "r²SCAN+rVV10, with Löwdin's projections of the states", "program": "our DFT code", "known_error": "In our tests on 61 crystals, our DFT code and VASP agreed within 0.05 eV on a centre and 1 point on a share nine times in ten, but another choice of orbitals often changes a share by 10 to 60% of itself, and typically moves a centre by 0.1 eV, or by 0.3 for an early metal's d and 0.7 for a metal's p."}, "notes": ["Our DFT code projects the states on free atoms' orbitals, made orthogonal by Löwdin's method, and our own script averages over energy, so counts and shares are approximate.", "A shell's centre is the mean energy of the middle 80% of its filled states, over all its element's atoms, and its marks are the means around their 10% and 90% points. Its count includes its share of the bonds, so a formally empty shell has one too.", "Energies are from the Fermi level, and states are counted down to −12 eV, or −17 for Al 3p. A shell may have gaps between its marks, so its centre is a mean and needn't be a level. Weight in a distant band can pull a mark far out, and the centre too.", "Densities of states are of both spins, and are converged to about 5%, except beside narrow peaks and in dips. Those at the Fermi level are averaged over about 0.1 eV, so beside a steep edge they take in its tail.", "The rest of the states lies in shells that aren't named, such as most elements' outer s, or in no orbital, as between the atoms. Most metals' empty p shells aren't projected on, so their neighbours' counts and shares take in part of that weight.", "The empty d shell of Ca is projected on for the shares, and not for the counts.", "The d shell of Ca is wide enough to take in part of the neighbours' states, so its weight at the Fermi level can be too high.", "These states are calculated without spin–orbit coupling, which would split Ir 5d."], "values": {"filled_shells": {"Ir 5d": {"electrons_per_atom": 8.6, "centre_eV": -2.62, "lower_mark_eV": -3.9, "upper_mark_eV": -1.6}, "Al 3p": {"electrons_per_atom": 2.4, "centre_eV": -2.98, "lower_mark_eV": -4.6, "upper_mark_eV": -0.6}}, "states_at_the_fermi_level_per_eV_per_atom": 0.59, "mean_states_per_eV_per_atom_in_ranges_from_the_fermi_level": {"−1.5 to 0 eV": 0.41, "−0.3 to 0 eV": 0.52, "0 to 0.3 eV": 0.68, "0 to 1.5 eV": 0.77}, "shares_at_the_fermi_level_percent": {"Ca 3d": 31, "Al 3p": 22, "Ir 5d": 15, "the rest": 32}, "states_at_the_fermi_level_per_eV_per_atom_of_its_element": {"Ca 3d": 0.36, "Ir 5d": 0.37, "Al 3p": 0.52}}, "structure": {"cell": {"a": 4.201, "c": 22.257}, "sites": [["Ca", "3a", 0, 0, 0], ["Ca", "3a", 0, 0, 0.1764], ["Ir", "3a", 0, 0, 0.4211], ["Al", "3a", 0, 0, 0.755]], "relaxed_in": "r²SCAN+rVV10", "starting_structure": "a calculated one from the Alexandria database"}, "ground_state": {"method": "r²SCAN+rVV10", "program": "our DFT code", "energy_above_hull_meV_per_atom": 55, "magnetic_order": "none"}, "notes_on_the_results": {"notes": ["Within 1.5 eV of the Fermi level the density of states, per eV and atom and averaged over about 0.1 eV, is highest (0.91) at +0.60 eV. Within 1.5 eV of the Fermi level it is lowest (0.18) at −1.20 eV."]}, "run_times": {"this_property": ["Our DFT code, r²SCAN+rVV10 single point with density of states, 2 runs (4 atoms, 10×10×10 k-mesh, 18×18×18 k-mesh for the density of states): 19 to 20 s each on 16 vCPUs (AMD EPYC).", "Of these, the runs added for the analysis of the shells (methods run: r²SCAN+rVV10) used 5.1 vCPU-minutes.", "Of these, the runs added for the analysis of the Fermi level (methods run: r²SCAN+rVV10) used 5.3 vCPU-minutes.", "A calculation may also rest on runs that weren't added for it."]}}